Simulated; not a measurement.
{"formula": "YWO4", "space_group": "Cmmm", "property": "band gap", "method": {"name": "HSE06, without phonons or spin–orbit coupling", "program": "dft", "known_error": "In our one test on a magnet of a 4d or 5d metal HSE06's gap was about 2 eV wider than the measured one, and in 44 magnetic insulators of 3d metals it missed by 0.7 eV on average."}, "notes": ["Those differ slightly, which adds to the error of any difference between the runs, and can by itself fail a check.", "Whether the gap is direct is judged in the zone of the magnetic cell, which is 4 times as large as the crystal's primitive cell and folds its bands.", "Spin–orbit coupling, which is left out, may change this gap.", "An atomic sphere holds only a third to three quarters of a 4d or 5d ion's spin.", "The remaining notes are on the crystal's structure and ground state.", "The gap in r²SCAN+U may be too narrow, but a U on Mo or W can also open a gap in a crystal that is really a metal.", "The magnetic orders were compared without spin–orbit coupling, which is strong on W, and can change which is lowest.", "r²SCAN+U can choose the wrong magnetic order, or give one to a crystal that really has none.", "A U can give moments to a compound with one d electron that really has none, as it does the metal SrVO₃, and VO₂, whose ions really pair."], "caution": "Some of these results are doubtful; see the notes after them.", "values": {"band_gap_eV": 1.74, "gap_type": "indirect", "least_direct_gap_eV": 2.32, "band_gap_with_spin_orbit_eV": null, "sizes_of_the_largest_moments_within_atomic_spheres_μB": {"W": 0.42}}, "structure": {"cell": {"a": 6.79, "b": 6.983, "c": 3.308}, "sites": [["Y", "2a", 0, 0, 0], ["W", "2c", 0.5, 0, 0.5], ["O", "4h", 0.2215, 0, 0.5], ["O", "4i", 0, 0.3241, 0]], "relaxed_in": "r²SCAN+U (U = 3 eV on W)", "starting_structure": "a calculated one from the Alexandria database"}, "ground_state": {"method": "r²SCAN+U", "program": "dft", "energy_above_hull_meV_per_atom": 74, "band_gap_eV": 1.9, "band_gap_with_spin_orbit_eV": 1.92, "magnetic_order": "antiferromagnetic"}, "notes_on_the_results": {"notes": ["HSE06 can hold up moments and open a false gap in a compound of a 4d or 5d metal that is really a metal, as many ruthenates and molybdates are.", "HSE06 with spin–orbit coupling isn't set up here for magnets. The change that the coupling makes in r²SCAN+U would leave a gap of 1.75 eV, but what it does to this partly filled shell there needn't hold in HSE06.", "The remaining notes are on the crystal's structure and ground state.", "One compound that might be among its lowest competing phases, W₈O₂₁ (from the Materials Project, space group Pbam, with 116 atoms in its primitive cell), went uncalculated, so the energy above the hull may be too low.", "Another structure of this formula, one built by analogy in space group P2/c, lies 70 meV per atom below the crystal.", "A U works against bonds between atoms of Mo or W, and favours moments in their place: in our tests with r²SCAN, it removed the pairs of MoO₂'s measured structure, and took the real La₂Mo₂O₇ from 9 to 67 meV per atom above the hull. Here such atoms have moments and lie near enough to bond, so those moments, the structure and any gap may be false, and the crystal may seem more stable than it is."]}, "run_times": {"this_property": ["HSE06 single point with band energies (24 atoms, 30 k-points, bands at 4 k-points, spin-polarised): 52 s on 16 vCPUs (AMD EPYC).", "PBEsol+U single point, 2 runs (24 atoms, 18 k-points, spin-polarised): 9 to 23 s each on 4 vCPUs (Intel Xeon).", "PBEsol+U search for the lowest filling of the orbitals (24 atoms, 18 k-points, spin-polarised, light settings): 56 s on 4 vCPUs (Intel Xeon Platinum 8488C).", "HSE06 single point with band energies (24 atoms, 30 k-points, bands at 4 k-points, spin-polarised): 3.3 min on 16 vCPUs (AMD EPYC).", "Together these used 72 vCPU-minutes."]}}